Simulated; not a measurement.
{"formula": "Co2Se2ICl", "space_group": "Pmm2", "property": "relaxed structure and formation energy", "method": {"name": "r²SCAN+rVV10", "program": "dft", "known_error": "On layered crystals in our tests, it missed measured formation enthalpies by 0.08 eV per atom and volumes by 1.9% on average. Its competing phases and elements may have used any of our builds. Put on one zero, their energies agreed within 0.13 meV per atom in nine of ten, but about one magnetic run in fifty ended in another state."}, "notes": ["A learned potential took the relaxation's first steps, and DFT finished it. No distortion of lower symmetry was looked for, except any that an order of spins or orbitals brings, so the crystal may be unstable against one.", "The values with spin–orbit coupling rest on a further run, with no atom moved and the spins started along c. All the others leave it out.", "The hull is built from a list of measured and predicted phases of these elements, in the same method. Most of those were relaxed by a learned potential and then loosely by DFT, which in a few left the potential's cell as it was.", "In our tests the cohesive energies of 22 transition metals missed by 0.4 eV per atom on average, and a compound carries its elements' errors in proportion.", "A label such as Co1 counts that element's sites, in the structure's order.", "Our list of phases has no other structure of this formula, so none was compared.", "Without a U, r²SCAN+rVV10 can turn an insulating oxide or halide with moments into a metal."], "caution": "Some of these results are doubtful; see the notes after them.", "structure": {"cell": {"a": 3.504, "b": 4.698, "c": 7.807}, "sites": [["Co", "1a", 0, 0, 0], ["Co", "1d", 0.5, 0.5, 0.2663], ["Se", "1b", 0, 0.5, 0.0653], ["Se", "1c", 0.5, 0, 0.2004], ["I", "1b", 0, 0.5, 0.5024], ["Cl", "1c", 0.5, 0, 0.8066]], "relaxed_in": "r²SCAN+rVV10", "before_relaxation": {"source": "a calculated one, made by putting other elements into a structure from the Materials Project or the Crystallography Open Database and relaxing it with the learned potential PET-OMat", "space_group": "Pmm2", "cell": {"a": 3.508, "b": 4.736, "c": 8.439}, "sites": [["Co", "1a", 0, 0, 0], ["Co", "1d", 0.5, 0.5, 0.2531], ["Se", "1b", 0, 0.5, 0.0676], ["Se", "1c", 0.5, 0, 0.1851], ["I", "1b", 0, 0.5, 0.4756], ["Cl", "1c", 0.5, 0, 0.8198]]}}, "values": {"formation_energy_eV_per_atom": -0.408, "energy_above_hull_meV_per_atom": 107, "cohesive_energy_eV_per_atom": 3.43, "band_gap_eV": 0.0, "states_at_fermi_level_per_eV_per_atom": 0.12, "unenhanced_sommerfeld_coefficient_mJ_per_K2_per_mol_of_atoms": 0.28, "density_g_per_cm3": 5.66, "volume_Å3_per_atom": 21.42, "magnetic_order": "antiferromagnetic", "kind_of_order_is_decided_in_this_method": false, "net_moment_μB_per_formula_unit": 0.0, "formation_energy_with_spin_orbit_eV_per_atom": -0.407, "band_gap_with_spin_orbit_eV": 0.0, "states_at_fermi_level_with_spin_orbit_per_eV_per_atom": 0.13, "dimensions_of_bonding": 2, "is_polar": true, "nearest_neighbours_Å": {"Co–Cl": 2.31, "Co–Se": 2.35, "Co–I": 2.54}, "neighbours": {"Co1": "2 Cl at 2.31 Å and 4 Se (2 at 2.35 and 2 at 2.40 Å) [CoCl₂Se₄ octahedron, angles 82 to 98°]", "Co2": "4 Se (2 at 2.35 and 2 at 2.40 Å) and 2 I at 2.54 Å [CoSe₄I₂ octahedron, angles 82 to 99°]", "Se1": "4 Co (2 at 2.35 and 2 at 2.40 Å)", "Se2": "4 Co (2 at 2.35 and 2 at 2.40 Å)", "I": "2 Co at 2.54 Å (87° apart)", "Cl": "2 Co at 2.31 Å (98° apart)"}, "shortest_distances_of_other_pairs_Å": {"Co–Co": 3.5}, "lowest_mixture_of_other_formulas": [{"formula": "CoSe2", "space_group": "Pnnm", "share_of_atoms": 0.5, "formation_energy_eV_per_atom": -0.363, "structure_is_from": "the Materials Project"}, {"formula": "CoCl2", "space_group": "R-3m", "share_of_atoms": 0.25, "formation_energy_eV_per_atom": -1.074, "structure_is_from": "the Materials Project"}, {"formula": "CoI2", "space_group": "I-42d", "share_of_atoms": 0.25, "formation_energy_eV_per_atom": -0.259, "structure_is_from": "our own calculations"}], "energy_above_that_mixture_meV_per_atom": 107}, "notes_on_the_results": {"notes": ["The states at the Fermi level are averaged over about 0.1 eV. Its bands overlap so little that this average may be what gives it most of them, so they and the Sommerfeld coefficient are only rough.", "Through its 4 Se and 2 Cl, Co1 shares edges with 6 Co, and corners with 2 Co (Co–Se–Co 156°). Through its 4 Se and 2 I, Co2 shares edges with 6 Co, and corners with 2 Co (Co–Se–Co 155°).", "The strongest bonds, judged by their lengths, form layers, and the shortest contact between those is I–Cl at 3.77 Å.", "The formation energy is relative to ferromagnetic fcc Co (lower in r²SCAN+rVV10 than its usual form), trigonal Se, solid I₂ and Cl₂ molecules.", "The CoI₂ in the mixture lies 16 meV per atom below a measured form, which is in space group P-3m1 (COD 9009100).", "The magnetic order is undecided, since the lowest states are too close to rank with confidence. DFT often gives a metal weak moments that the real one lacks, so this one's may not be real.", "It has no gap, as the valence and conduction bands overlap, by at least 0.08 eV.", "With spin–orbit coupling it has no gap, as the valence and conduction bands overlap by at least 0.08 eV. Without it there is none, as they overlap by at least 0.08 eV. The two overlaps come from different k-points, so a change in them needn't all be the coupling's."]}, "run_times": {"relaxation_and_ground_state": ["r²SCAN+rVV10 single point, 20 runs: from 10 s (6 atoms, 240 k-points, light settings) to 62 s (6 atoms, 240 k-points, spin-polarised, light settings) on 4 vCPUs, summing to 8.3 min.", "r²SCAN+rVV10 single point, 7 runs (spin-polarised): from 14 s (12 atoms, 128 k-points, light settings) to 50 s (12 atoms, 350 k-points) on 16 vCPUs, summing to 2.7 min.", "r²SCAN+rVV10 relaxation, 7 runs (spin-polarised): from 18 s (6 atoms, 288 k-points, 2 steps) to 5.7 min (12 atoms, 120 k-points, 8 steps) on 4 vCPUs, summing to 17 min.", "r²SCAN+rVV10 relaxation, 3 runs (spin-polarised): from 26 s (6 atoms, 700 k-points, 5 steps) to 1.7 min (24 atoms, 180 k-points, 4 steps) on 16 vCPUs (AMD EPYC), summing to 2.9 min.", "r²SCAN+rVV10 relaxation (12 atoms, 360 k-points, spin-polarised, 5 steps): 9 s on one H100 GPU.", "r²SCAN+rVV10 single point (6 atoms, 210 k-points, spin-polarised, light settings): 4.2 min on 4 vCPUs (Intel Xeon Platinum 8259CL).", "r²SCAN+rVV10 single point with band energies, 2 runs (12 atoms, 350 k-points, spin-polarised): 46 s (bands at 32 k-points) and 83 s (bands at 178 k-points) on 16 vCPUs (AMD EPYC).", "r²SCAN+rVV10 single point with density of states (12 atoms, 64 k-points, 512-point k-mesh for the density of states, spin-polarised): 31 s on 16 vCPUs (Intel Xeon).", "r²SCAN+rVV10+SOC single point with density of states (12 atoms, 64 k-points, 512-point k-mesh for the density of states): 5.7 min on 16 vCPUs (AMD EPYC).", "r²SCAN+rVV10+SOC single point with band energies (12 atoms, 64 k-points, bands at 13 k-points): 2.3 min on 16 vCPUs (AMD EPYC).", "Together these used 6.3 vCPU-hours and 9 s of an H100."]}}